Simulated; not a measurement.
{"formula": "BaThSb2", "space_group": "R-3m", "property": "band gap", "method": {"name": "HSE06, without phonons or spin–orbit coupling, but for the values that name the coupling", "program": "dft", "known_error": "In our tests on 27 semiconductors to which it gave under 1 eV, HSE06 missed the measured gap by 0.2 eV on average."}, "notes": ["The change that spin–orbit coupling makes to the gap is from HSE06 made self-consistent with it.", "In our tests on 16 gaps under 4 eV, HSE06 with the coupling was 0.2 eV narrower than measured on average, and it can be 1 eV narrower in an ionic crystal.", "Coordinates of k are in the reciprocal axes of the conventional cell."], "caution": "Some of these results are doubtful; see the notes after them.", "structure": {"cell": {"a": 4.667, "c": 23.845}, "sites": [["Ba", "3a", 0, 0, 0], ["Th", "3b", 0, 0, 0.5], ["Sb", "6c", 0, 0, 0.2393]], "relaxed_in": "r²SCAN+rVV10", "starting_structure": "a calculated one from the Alexandria database"}, "values": {"band_gap_eV": 0.28, "gap_type": "indirect", "valence_top_at": "Γ", "conduction_bottom_at": "zone-boundary point k = (0, 0.5, 1)", "least_direct_gap_eV": 0.81, "least_direct_gap_at": "zone-boundary point k = (0, 0.5, 1)", "band_gap_with_spin_orbit_eV": 0.0}, "ground_state": {"method": "r²SCAN+rVV10", "program": "dft", "energy_above_hull_meV_per_atom": 0, "band_gap_eV": 0.26, "band_gap_with_spin_orbit_eV": 0.07, "magnetic_order": "none"}, "notes_on_the_results": {"notes": ["With the coupling, any gap is under 0.05 eV."]}, "run_times": {"this_property": ["HSE06 single point with band energies, 2 runs (4 atoms, 108 k-points): 14 s (bands at 1 k-point) and 17 s (bands at 5 k-points) on 16 vCPUs.", "HSE06 single point (4 atoms, 36 k-points): 6 s on 16 vCPUs (AMD EPYC).", "HSE06+SOC single point, 2 runs (4 atoms): 33 s (36 k-points) and 48 s (108 k-points) on 16 vCPUs.", "Together these used 31 vCPU-minutes."]}}